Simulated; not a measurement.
{"series": "Loss of OH from MH(OH) as a radical, in the gas", "what_changes": "the central atom, M", "about": "These values are gathered from the members' own records, and the series may have further members that aren't given here. A pair of members is compared in the methods that have both. The methods disagree on it if two put it in opposite orders, each by more than any stated margin, and it's otherwise too close to tell if one is within that margin. Signs are counted likewise. A percentage is null where the mean size is within the margin. Agreement between methods doesn't show that they're right.", "quantities": [{"quantity": "the reaction's enthalpy at 298 K, in kJ/mol", "methods_and_checks": ["Single points, in Gaussian bases, on PBE0-D3(BJ) structures, with shared vibrational and spin–orbit terms. CCSD(T) is in a triple-zeta basis, with MP2's correction to quadruple zeta. A member may never have been made. The check that follows covers only the members that are marked as within it. On 36 measured main-group bond enthalpies (nearly all to H, halogens or alkyls, and none of them to Ga or In), ωB97M-V is off by a mean of 10 kJ/mol (3.1%), and passes the marks that were set beforehand."], "members": [{"member": "ZnH(OH)", "ωB97M-V": 427.1, "PBE0-D3(BJ)": 411.4, "r²SCAN-D4": 417.8, "ωB97M(2)": 434.3, "CCSD(T)": 440.1}, {"member": "SeH(OH)", "ωB97M-V": 253.9, "PBE0-D3(BJ)": 252.3, "r²SCAN-D4": 249.3, "ωB97M(2)": 261.6, "CCSD(T)": 253.1}, {"member": "TeH(OH)", "note": "TeH has a degenerate ground state, whose spin–orbit lowering (about 22 kJ/mol to first order) is treated only roughly, and may be missed in part or wholly. Every method shares that error.", "ωB97M-V": 245.5, "PBE0-D3(BJ)": 243.0, "r²SCAN-D4": 241.4, "ωB97M(2)": 253.6, "CCSD(T)": 247.2}], "agreement": {"margin": 4.0, "all methods": {"on_each_member's_sign": {"agree": 3, "disagree": 0}, "on_each_pair's_order": {"agree": 3, "disagree": 0}}, "PBE0-D3(BJ) against ωB97M-V": {"on_each_member's_sign": {"agree": 3, "disagree": 0}, "on_each_pair's_order": {"agree": 3, "disagree": 0}, "mean_difference": -6.6, "mean_absolute_difference_as_percent_of_the_mean_size": 2.1, "mean_absolute_difference_in_changes_between_members_as_percent_of_their_mean_size": 7.8}, "r²SCAN-D4 against ωB97M-V": {"on_each_member's_sign": {"agree": 3, "disagree": 0}, "on_each_pair's_order": {"agree": 3, "disagree": 0}, "mean_difference": -6.0, "mean_absolute_difference_as_percent_of_the_mean_size": 1.9, "mean_absolute_difference_in_changes_between_members_as_percent_of_their_mean_size": 2.9}, "ωB97M(2) against ωB97M-V": {"on_each_member's_sign": {"agree": 3, "disagree": 0}, "on_each_pair's_order": {"agree": 3, "disagree": 0}, "mean_difference": 7.67, "mean_absolute_difference_as_percent_of_the_mean_size": 2.5, "mean_absolute_difference_in_changes_between_members_as_percent_of_their_mean_size": 0.5}, "CCSD(T) against ωB97M-V": {"on_each_member's_sign": {"agree": 3, "disagree": 0}, "on_each_pair's_order": {"agree": 3, "disagree": 0}, "mean_difference": 4.63, "mean_absolute_difference_as_percent_of_the_mean_size": 1.7, "mean_absolute_difference_in_changes_between_members_as_percent_of_their_mean_size": 7.6}}}, {"quantity": "the length of the bond that breaks, in Å", "methods_and_checks": ["Relaxed in PBE0-D3(BJ), in the DFT code. On 33 measured gas-phase bond lengths, PBE0-D3(BJ) is off by a mean of 0.009 Å (0.5%), and passes the marks that were set beforehand."], "members": [{"member": "ZnH(OH)", "PBE0-D3(BJ)": 1.765}, {"member": "SeH(OH)", "PBE0-D3(BJ)": 1.8}, {"member": "TeH(OH)", "PBE0-D3(BJ)": 1.964}]}]}